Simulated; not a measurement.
{"formula": "Ca3LaV4O12", "space_group": "Pm", "property": "Bader charges", "method": {"name": "r²SCAN+U (U = 1 eV on V), with Bader's analysis of the density", "program": "our DFT code", "known_error": "In our tests on over 100 crystals, our DFT code's and VASP's mean charges of an element differed by 0.01 e in the median, and by about 0.3 e at most, in perchlorates, where our DFT code's match a calculation with all the electrons."}, "notes": ["Sites are numbered by element in the order of the structure's list, and are given only where an element's atoms differ by 0.05 e or more.", "A Bader charge is not an oxidation state: in a salt it's usually smaller, and in an alloy it also counts how the atoms share the space.", "Our own script averages the atoms' charges, and gives any maximum of the density on a bond between two like atoms of a non-metal or metalloid to those atoms.", "Electrons between the atoms, as in an electride, count as an atom's unless the density has a maximum there.", "The remaining notes are on the crystal's structure and ground state.", "r²SCAN+U can choose the wrong magnetic order, or give one to a crystal that really has none.", "A U can give moments to a compound with one d electron that really has none, as it does the metal SrVO₃, and VO₂, whose ions really pair."], "caution": "The crystal's structure or ground state is in some doubt; see the notes after the results.", "values": {"mean_charges_e": {"Ca": 1.61, "La": 2.14, "V": 2.14, "O": -1.3}, "charges_of_unlike_sites_e": {"O1": -1.3, "O2": -1.3, "O3": -1.34, "O4": -1.33, "O5": -1.28, "O6": -1.28, "O7": -1.29, "O8": -1.29}, "mean_basin_volumes_Å3": {"Ca": 11.4, "La": 16.6, "V": 6.9, "O": 12.0}}, "structure": {"cell": {"a": 5.357, "b": 7.726, "c": 5.362, "beta": 90}, "sites": [["Ca", "1a", 0, 0, 0], ["Ca", "1a", 0.4921, 0, 0.5038], ["Ca", "1b", 0.5023, 0.5, 0.5664], ["La", "1b", 0.9923, 0.5, 0.0583], ["V", "2c", 0.4956, 0.2441, 0.034], ["V", "2c", 0.9964, 0.2444, 0.5339], ["O", "1a", 0.5666, 0, 0.0592], ["O", "1a", 0.9247, 0, 0.5476], ["O", "1b", 0.0651, 0.5, 0.5314], ["O", "1b", 0.4384, 0.5, 0.0145], ["O", "2c", 0.2021, 0.2166, 0.2559], ["O", "2c", 0.2848, 0.2131, 0.7604], ["O", "2c", 0.704, 0.2874, 0.3131], ["O", "2c", 0.7847, 0.2771, 0.8124]], "relaxed_in": "r²SCAN+U (U = 1 eV on V)", "starting_structure": "a guess, made by putting other elements into another crystal's structure, and relaxing or resizing it with learned potentials"}, "ground_state": {"method": "r²SCAN+U", "program": "our DFT code", "energy_above_hull_meV_per_atom": 0, "magnetic_order": "antiferromagnetic"}, "notes_on_the_results": {"notes": ["The remaining notes are on the crystal's structure and ground state.", "The crystal comes out as a metal with its U, which suits insulators: a U favours moments, and an order of charges or orbitals that would open a gap can be missed."]}, "run_times": {"this_property": ["Our DFT code, r²SCAN+U single point with Bader charges (20 atoms, 392 k-points, spin-polarised): 2.9 min on 16 vCPUs (AMD EPYC)."]}}